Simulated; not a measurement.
{"formula": "FeSb2F12", "space_group": "P-1", "property": "band gap and magnetic moments under pressure", "method": {"name": "r²SCAN+U+rVV10 (U = 2.5 eV on Fe), from cells of slightly less and more volume with the shape and atoms relaxed, at 0 K", "program": "dft", "known_error": "In our tests of r²SCAN on nine mostly stiff crystals without moments, the gap's dE/d ln V was on average 1.0 eV from the measured one and its dE/dP 7 meV per GPa, though a soft crystal's error per GPa can be many times that, and those tests say nothing of a magnet's slopes."}, "notes": ["The slopes leave out spin–orbit coupling, which can change them.", "The remaining notes are on the crystal's structure and ground state.", "In our tests on five chlorides and bromides, the gap in r²SCAN with a U was up to 1.5 eV too narrow. We have tested no fluoride, whose gap may be several eV too narrow.", "r²SCAN+U+rVV10 can choose the wrong magnetic order, or give one to a crystal that really has none."], "structure": {"cell": {"a": 4.954, "b": 5.42, "c": 8.497, "alpha": 74.9, "beta": 90.57, "gamma": 63.67}, "sites": [["Fe", "1a", 0, 0, 0], ["Sb", "2i", 0.2622, 0.5118, 0.7313], ["F", "2i", 0.0329, 0.2579, 0.4511], ["F", "2i", 0.0056, 0.728, 0.8706], ["F", "2i", 0.0637, 0.2715, 0.7947], ["F", "2i", 0.4665, 0.7392, 0.0618], ["F", "2i", 0.464, 0.7404, 0.3708], ["F", "2i", 0.4546, 0.7427, 0.7151]], "relaxed_in": "r²SCAN+U+rVV10 (U = 2.5 eV on Fe)", "starting_structure": "a guess, made by putting other elements into another crystal's structure, and relaxing or resizing it with learned potentials"}, "values": {"gap_slope_with_pressure_meV_per_GPa": null, "gap_slope_with_log_volume_eV": null, "least_direct_gap_slope_with_log_volume_eV": null, "log_moment_slope_with_log_volume": null, "hydrostatic_bulk_modulus_GPa": null}, "ground_state": {"method": "r²SCAN+U+rVV10", "program": "dft", "energy_above_hull_meV_per_atom": 0, "band_gap_eV": 2.25, "band_gap_with_spin_orbit_eV": 2.25, "magnetic_order": "antiferromagnetic"}, "notes_on_the_results": {"notes": ["Under pressure the cell's shape doesn't follow smoothly, so the numbers that follow may be far off, and don't count as results. With 2% less and more volume (steps of 0.02 in ln V), and the shape and atoms relaxed, in the same magnetic order, the pressure changes by +0.59 and −0.48 GPa, which is a bulk modulus of 26.9 GPa. Each 1% of volume changes a by 0.45%, b by 0.19% and c by 0.36%, and the angles too. The r²SCAN+U+rVV10 gap changes by −30 meV when squeezed and by +31 meV when stretched, so dE/d ln V is 1.51 eV and dE/dP is −56.3 meV per GPa. The gap stays direct, so the least direct gap has nearly the same slope. The integral of the spin density's size, which is 0.27 μB per atom, changes by +0.01% when squeezed and by −0.01% when stretched, so d ln m/d ln V is 0.00."]}, "run_times": {"this_property": ["r²SCAN+U+rVV10 relaxation in a fixed cell, 11 runs (30 atoms, 120 k-points, spin-polarised): from 58 s (2 steps) to 3.6 min (5 steps) on 16 vCPUs (AMD EPYC), summing to 27 min.", "r²SCAN+U+rVV10 single point with band energies, 3 runs (30 atoms, 120 k-points, bands at 67 k-points, spin-polarised): 49 to 79 s each on 16 vCPUs (AMD EPYC), summing to 3.0 min.", "Together these used 8.0 vCPU-hours."]}}